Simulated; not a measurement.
{"formula": "AlP3O9", "space_group": "Cc", "property": "elastic stiffness", "method": {"name": "r²SCAN, from the stresses under strains of about 1% with the atoms relaxed, at 0 K", "program": "dft", "known_error": "In our tests of r²SCAN on semiconductors and insulators without moments, the bulk modulus was typically 6% from the measured one (167 crystals), and the shear modulus 4%, mostly too high (57)."}, "notes": ["The constants are the independent ones, in Voigt's notation, with x along a and y in the plane of a and b.", "The first three moduli are a polycrystal's, as Hill's means of Reuss's and Voigt's bounds, and they give the sound speeds and the Debye temperature. The hydrostatic bulk modulus is a single crystal's, in the limit of zero pressure. The minimum conductivity is Cahill's estimate of what vibrations alone would carry in the same solid fully disordered, at high temperature, and isn't the crystal's.", "An elastically stable crystal can still have unstable vibrations.", "The remaining notes are on the crystal's structure and ground state.", "The gap in r²SCAN is typically 20 to 30% too narrow, by our tests."], "structure": {"cell": {"a": 12.892, "b": 18.735, "c": 9.248, "beta": 126.73}, "sites": [["Al", "4a", 0, 0.0795, 0], ["Al", "4a", 0.0022, 0.4117, 0.004], ["Al", "4a", 0.4812, 0.2552, 0.9687], ["P", "4a", 0.1234, 0.196, 0.3023], ["P", "4a", 0.1254, 0.1359, 0.8094], ["P", "4a", 0.1415, 0.4723, 0.8372], ["P", "4a", 0.2259, 0.3509, 0.7123], ["P", "4a", 0.2511, 0.318, 0.2539], ["P", "4a", 0.2647, 0.0157, 0.7721], ["P", "4a", 0.3521, 0.1371, 0.6578], ["P", "4a", 0.3562, 0.1988, 0.1568], ["P", "4a", 0.3694, 0.4686, 0.6824], ["O", "4a", 0.0119, 0.2121, 0.3057], ["O", "4a", 0.0243, 0.1094, 0.8266], ["O", "4a", 0.045, 0.4638, 0.8745], ["O", "4a", 0.0826, 0.171, 0.6379], ["O", "4a", 0.0917, 0.162, 0.1346], ["O", "4a", 0.1198, 0.4694, 0.2133], ["O", "4a", 0.1276, 0.3034, 0.5641], ["O", "4a", 0.1321, 0.3438, 0.0798], ["O", "4a", 0.1523, 0.0234, 0.1179], ["O", "4a", 0.1517, 0.3984, 0.7646], ["O", "4a", 0.213, 0.264, 0.3488], ["O", "4a", 0.2174, 0.1454, 0.467], ["O", "4a", 0.2179, 0.1889, 0.9703], ["O", "4a", 0.2223, 0.0728, 0.8537], ["O", "4a", 0.2699, 0.4048, 0.6249], ["O", "4a", 0.2819, 0.4764, 0.0237], ["O", "4a", 0.3321, 0.0593, 0.7029], ["O", "4a", 0.3347, 0.2731, 0.2146], ["O", "4a", 0.3406, 0.3182, 0.8782], ["O", "4a", 0.3416, 0.3714, 0.3898], ["O", "4a", 0.3652, 0.1879, 0.7912], ["O", "4a", 0.3684, 0.0256, 0.4318], ["O", "4a", 0.383, 0.1433, 0.2895], ["O", "4a", 0.4063, 0.4992, 0.8558], ["O", "4a", 0.4558, 0.2111, 0.1267], ["O", "4a", 0.4583, 0.1373, 0.6376], ["O", "4a", 0.4784, 0.4473, 0.6771]], "relaxed_in": "r²SCAN", "starting_structure": "a measured one from the Crystallography Open Database"}, "values": {"bulk_modulus_GPa": 69.7, "shear_modulus_GPa": 65.3, "young_modulus_GPa": 149, "poisson_ratio": 0.14, "elastically_stable": true, "elastic_constants_GPa": {"C11": 173, "C12": 42.1, "C13": 20.8, "C22": 144, "C23": 32.1, "C33": 130, "C44": 60.1, "C55": 71.5, "C66": 84.2, "C15": -20.2, "C25": -6.7, "C35": 0.6, "C46": -1.4}, "density_g_per_cm3": 2.94, "hydrostatic_bulk_modulus_GPa": 68.7, "bulk_modulus_bounds_GPa": [68.7, 70.8], "shear_modulus_bounds_GPa": [63.9, 66.6], "universal_anisotropy_index": 0.24, "bulk_over_shear_modulus": 1.07, "young_moduli_along_x_y_z_GPa": [154, 128, 122], "linear_compressibilities_along_x_y_z_per_TPa": [4.17, 4.47, 5.91], "longitudinal_sound_speed_km_per_s": 7.3, "transverse_sound_speed_km_per_s": 4.71, "mean_sound_speed_km_per_s": 5.17, "debye_temperature_K": 683, "minimum_lattice_thermal_conductivity_W_per_m_K": 1.8}, "measured": ["Measured: density 2.9 g/cm³ (monoclinic, single crystal, direct density measurement)."], "ground_state": {"method": "r²SCAN", "program": "dft", "energy_above_hull_meV_per_atom": 0, "magnetic_order": "none"}, "run_times": {"this_property": ["r²SCAN relaxation in a fixed cell for the elastic constants, 2 runs (78 atoms, 24 k-points, 5 steps): 6 s each on one H100 GPU.", "r²SCAN relaxation in a fixed cell for the elastic constants, 7 runs (78 atoms, 24 k-points): from 43 s (1 step) to 3.9 min (5 steps) on 16 vCPUs, summing to 16 min.", "Together these used 4.1 vCPU-hours and 11 s of an H100."]}}